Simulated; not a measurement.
{"formula": "K2BaNb2O7", "space_group": "I4/mmm", "property": "relaxed structure and formation energy", "method": {"name": "r²SCAN", "program": "dft", "known_error": "On oxides and halides in our tests, it missed measured formation enthalpies by 0.07 eV per atom and volumes by 1% on average. Its competing phases and elements may have used any of our builds. Put on one zero, their energies agreed within 0.13 meV per atom in nine of ten, but about one magnetic run in fifty ended in another state."}, "notes": ["A learned potential took the relaxation's first steps, and DFT finished it. No distortion of lower symmetry was looked for, except any that an order of spins or orbitals brings, so the crystal may be unstable against one.", "The hull is built from a list of measured and predicted phases of these elements, in the same method. Most of those were relaxed by a learned potential and then loosely by DFT, which in a few left the potential's cell as it was.", "In our tests the cohesive energies of 22 transition metals missed by 0.4 eV per atom on average, and a compound carries its elements' errors in proportion.", "A label such as O1 counts that element's sites, in the structure's order.", "The formation energy is relative to bcc K, bcc Ba, bcc Nb and O₂ molecules.", "Our list of phases has no other structure of this formula, so none was compared.", "The gap in r²SCAN is typically 20 to 30% too narrow, by our tests."], "values": {"formation_energy_eV_per_atom": -2.875, "energy_above_hull_meV_per_atom": 0, "cohesive_energy_eV_per_atom": 5.92, "band_gap_eV": 1.91, "gap_is_direct": false, "least_direct_gap_eV": 2.28, "density_g_per_cm3": 4.81, "volume_Å3_per_atom": 14.76, "magnetic_order": "none", "dimensions_of_bonding": 3, "is_polar": false, "nearest_neighbours_Å": {"Nb–O": 1.83, "K–O": 2.73, "Ba–O": 2.85}, "neighbours": {"K": "9 O (1 at 2.73, 4 at 2.85 and 4 at 2.97 Å)", "Ba": "12 O at 2.85 Å [BaO₁₂ cuboctahedron]", "Nb": "6 O (1 at 1.83, 4 at 2.02 and 1 at 2.17 Å) [NbO₆ octahedron, uneven bonds, angles 85 to 95°]", "O1": "2 Nb at 2.17 Å (180° apart) and 4 Ba at 2.85 Å", "O2": "1 Nb at 1.83 Å and 5 K (1 at 2.73 and 4 at 2.85 Å)", "O3": "2 Nb at 2.02 Å (171° apart), 2 Ba at 2.85 Å and 2 K at 2.97 Å"}, "shortest_distances_of_other_pairs_Å": {"K–Nb": 3.49, "Ba–Nb": 3.58, "K–K": 3.81}, "lowest_mixture_of_other_formulas": [{"formula": "Ba5Nb4O15", "space_group": "P-3m1", "share_of_atoms": 0.4, "formation_energy_eV_per_atom": -3.21, "structure_is_from": "the Materials Project"}, {"formula": "KNbO3", "space_group": "R3m", "share_of_atoms": 0.333, "formation_energy_eV_per_atom": -2.777, "structure_is_from": "the Materials Project"}, {"formula": "K3NbO4", "space_group": "P-1", "share_of_atoms": 0.267, "formation_energy_eV_per_atom": -2.393, "structure_is_by_analogy": true}], "energy_above_that_mixture_meV_per_atom": -27}, "structure": {"cell": {"a": 4.025, "c": 21.872}, "sites": [["K", "4e", 0, 0, 0.1919], ["Ba", "2a", 0, 0, 0], ["Nb", "4e", 0, 0, 0.4006], ["O", "2b", 0, 0, 0.5], ["O", "4e", 0, 0, 0.3168], ["O", "8g", 0, 0.5, 0.0922]], "relaxed_in": "r²SCAN", "before_relaxation": {"source": "a calculated one, made by putting other elements into a structure from the Materials Project or the Crystallography Open Database and relaxing it with the learned potential PET-OMat", "space_group": "I4/mmm", "cell": {"a": 4.083, "c": 22.22}, "sites": [["K", "4e", 0, 0, 0.1917], ["Ba", "2a", 0, 0, 0], ["Nb", "4e", 0, 0, 0.4009], ["O", "2b", 0, 0, 0.5], ["O", "4e", 0, 0, 0.3168], ["O", "8g", 0, 0.5, 0.0918]]}}, "notes_on_the_results": {"notes": ["Through its 12 O, Ba shares faces with 4 Ba and 8 Nb, and corners with 4 Ba. Through its 6 O, Nb shares faces with 4 Ba, and corners with 5 Nb (Nb–O–Nb 171 to 180°). That count leaves out K.", "The relaxed crystal is itself among the listed phases, one from OQMD.", "No moments survive from a start with parallel spins.", "The band gap is indirect, from the zone-boundary point k = (0.5, 0.5, 0) to Γ. The least direct gap lies at Γ. Here k is in the reciprocal axes of the conventional cell."]}, "run_times": {"relaxation_and_ground_state": ["The learned potential PET-MAD, first guess at the structure, which DFT may not use (12 atoms): 12 s on 4 vCPUs (AMD EPYC).", "r²SCAN single point, 2 runs (12 atoms): 7 s (243 k-points) and 12 s (64 k-points, spin-polarised) on 4 vCPUs.", "r²SCAN relaxation (12 atoms, 64 k-points, 6 steps): 12 s on 4 vCPUs (AMD EPYC).", "r²SCAN single point with band energies, 3 runs (12 atoms, 64 k-points): from 4 s (bands at 6 k-points) to 12 s (bands at 14 k-points) on 4 vCPUs, summing to 26 s.", "Together these used 4.6 vCPU-minutes."]}}